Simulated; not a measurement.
{"formula": "Ba3Zn2Si4", "space_group": "C2/m", "property": "phonon-limited electrical resistivity", "method": {"name": "Harmonic phonons and their coupling to the electrons by linear response in r²SCAN, without spin–orbit coupling, and then the Boltzmann equation, whose result our own script scales to the converged plasma energy", "program": "dft", "known_error": "In our tests it gave 0.35 to 1.6 times the measured resistivities of 37 compounds, and typically 0.85 times."}, "notes": ["The mesh of phonons stands for a supercell 13 Å wide. The electrons' smearing of 0.4 eV, with which the phonons were calculated, can hide a weak charge-density wave. For the sums over the Fermi surface, the phonons and their coupling were interpolated onto a much denser mesh.", "The resistivity that is given without an axis is the inverse of the conductivity's mean over directions, the mean free path is a mean too, and the plasma energy a root mean square.", "In our tests on 20 superconductors, λ in r²SCAN was typically 1.5 times the value inferred from experiment."], "caution": "Some of these results are doubtful; see the notes after them.", "values": {"resistivity_300K_microohm_cm": 85, "principal_resistivity_300K_microohm_cm": [54, 74, 330], "directions_of_principal_resistivity": ["along b", "at 32° to a", "at 33° to c"], "resistivity_rise_300K_percent_per_K": 0.37, "resistivity_77K_microohm_cm": 13, "resistivity_of_8nm_wire_along_best_of_three_axes_300K_microohm_cm": 77, "current_weighted_mean_free_path_300K_nm": 6.6, "drude_lifetime_300K_fs": 15, "electronic_thermal_conductivity_by_wiedemann_franz_300K_W_per_m_K": 8.6, "plasma_energy_eV": 2.0, "principal_plasma_energy_eV": [1.0, 2.1, 2.5], "directions_of_principal_plasma_energy": ["at 31° to c", "at 30° to a", "along b"], "root_mean_square_fermi_speed_1e6_m_per_s": 0.39, "states_of_both_spins_at_fermi_level_per_eV_per_atom": 0.25, "electron_phonon_coupling_lambda": 0.28, "transport_electron_phonon_coupling": 0.3, "phonon_energy_below_which_half_of_the_transport_coupling_lies_meV": 17, "phonon_energy_below_which_half_of_the_resistivity_at_77K_lies_meV": 14}, "structure": {"cell": {"a": 12.451, "b": 4.256, "c": 8.908, "beta": 91.23}, "sites": [["Ba", "2a", 0, 0, 0], ["Ba", "4i", 0.338, 0, 0.3292], ["Zn", "4i", 0.388, 0, 0.7156], ["Si", "4i", 0.0575, 0, 0.3915], ["Si", "4i", 0.2809, 0, 0.943]], "relaxed_in": "r²SCAN", "starting_structure": "a calculated one from the Alexandria database"}, "ground_state": {"method": "r²SCAN", "program": "dft", "energy_above_hull_meV_per_atom": 0, "magnetic_order": "none"}, "notes_on_the_results": {"notes": ["In μΩ cm, the resistivity is 1207 times the transport coupling, λ_tr, over the square of the plasma energy in eV, times 0.95 for how fully 300 K excites the phonons, and times 0.96 for the rest: the current favours the states that scatter least, and the bands change within kT of the Fermi level. The rise with temperature and the value at 77 K are by Ziman's formula, which at 77 K lay 10 to 80% above the full Boltzmann equation in our tests.", "The wire is a square one along b, the best of three directions at right angles, whose walls scatter every electron diffusely. Wires in other directions may differ: in our two tests on cubic metals, they gave up to 7% more in NiAl, and about twice as much in ReO₃.", "The mean free path isn't scaled to the converged plasma energy, and its convergence with the mesh for the Fermi surface wasn't checked. With an eighth of the points on the mesh for the Fermi surface, the resistivity comes out within 1%, and the wire's differs by under 1%. The full mesh's density of states is within 3% of the converged one. The phonons' own mesh wasn't refined. The phonons were calculated directly at none of the wavevectors that would double the primitive cell, so an instability there could be missed."]}, "run_times": {"this_property": ["r²SCAN single point (9 atoms, 48 k-points): 8 s on 4 vCPUs (Intel Xeon).", "r²SCAN single point (9 atoms, 384 k-points): 13 s on 16 vCPUs (Intel Xeon).", "r²SCAN relaxation (9 atoms, 162 k-points, 2 steps): 7 s on 16 vCPUs (Intel Xeon).", "r²SCAN DFPT electron–phonon coupling with its ground state, Boltzmann resistivity and Eliashberg equations (9 atoms, 243 k-points, 9-point q-mesh, 4,608-point fine k- and q-mesh): 81 min on 60 vCPUs (Intel Xeon).", "Together these used 81 vCPU-hours."]}}